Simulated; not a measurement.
{"series": "A radical breaks one of a surface atom's bonds (the surface: Si(100)-(2×1), with one Br on each dimer atom; the site: 1; the bond: to *Si (a back bond); the atom's end groups: Br₂; the atom's bonds to the solid: 2; the atom that the radical attacks: the reacting one; the earlier steps: 1 × Br₂)", "what_changes": "the etchant", "about": "These values are gathered from the members' own records, and the series may have further members that aren't given here. A pair of members is compared in the methods that have both. The methods disagree on it if two put it in opposite orders, each by more than any stated margin, and it's otherwise too close to tell if one is within that margin. Signs are counted likewise. A percentage is null where the mean size is within the margin. Agreement between methods doesn't show that they're right.", "quantities": [{"quantity": "the barrier from the lowest earlier minimum on the surface to the saddle, in eV", "methods_and_checks": [{"for": ["Br", "Cl"], "about": "Plane-wave PAW DFT on slabs in the DFT code, with no zero-point terms. A learned potential proposed the structures, r²SCAN+rVV10 converged them, and any other method is a single point on those. For five abstractions of H from silanes and germane by H or Br atoms in the gas, whose measured activation energies are 0.03 to 0.22 eV, r²SCAN+rVV10 and HSE06-D3(BJ) gave no barrier, and CCSD(T) on r²SCAN+rVV10's paths was 67% too low, so all missed our mark. The highest step of one atom's removal didn't predict the measured activation energies of eight whole etches of Si and SiO₂, and missed our mark. Three of those, all by halogens or their atoms, had a stage for which no path to a stable product was found, and the other five were off by 0.8 eV on average (about 80%). RPBE has no dispersion term, so can put a state that dispersion binds, as it does a large adsorbed molecule, far too high. The methods' agreement is therefore also counted without it. A value “on a cluster” is a hybrid's on the slab, corrected to the named method on a cluster that is cut from it, and so isn't independent of that hybrid's."}, {"for": ["F", "H"], "about": "Plane-wave PAW DFT on slabs in the DFT code, with no zero-point terms. A learned potential proposed the structures, r²SCAN+rVV10 converged them, and any other method is a single point on those. For five abstractions of H from silanes and germane by H or Br atoms in the gas, whose measured activation energies are 0.03 to 0.22 eV, r²SCAN+rVV10 and HSE06-D3(BJ) gave no barrier, and CCSD(T) on r²SCAN+rVV10's paths was 67% too low, so all missed our mark. The highest step of one atom's removal didn't predict the measured activation energies of eight whole etches of Si and SiO₂, and missed our mark. Three of those, all by halogens or their atoms, had a stage for which no path to a stable product was found, and the other five were off by 0.8 eV on average (about 80%). RPBE has no dispersion term, so can put a state that dispersion binds, as it does a large adsorbed molecule, far too high. The methods' agreement is therefore also counted without it."}], "members": [{"member": "Br", "note": "Its own record lists a doubt. One of its states has partly filled levels, and so no true spin state. One of its site's halogens bridges two atoms. Its layer is crowded, and the value includes that strain or its relief. Its path was found by leading the etchant in along one line, and a free one may react elsewhere first.", "r²SCAN+rVV10": 0.61, "HSE06-D3(BJ)": 0.68, "rev-vdW-DF2": 0.5, "RPBE": 1.01}, {"member": "Cl", "note": "Its own record lists a doubt. One of its states has partly filled levels, and so no true spin state. One of its site's halogens bridges two atoms. Its layer is crowded, and the value includes that strain or its relief. Its path was found by leading the etchant in along one line, and a free one may react elsewhere first.", "r²SCAN+rVV10": 0.34, "HSE06-D3(BJ)": 0.38, "rev-vdW-DF2": 0.25, "RPBE": 0.61}, {"member": "F", "note": "No path was found. One of its site's halogens bridges two atoms. Its layer is crowded, and the value includes that strain or its relief."}, {"member": "H", "note": "No path was found. One of its site's halogens bridges two atoms. Its layer is crowded, and the value includes that strain or its relief. In its product one of the surface's halogens bridges two atoms."}], "agreement": {"margin": 0.03, "all methods but RPBE": {"on_each_member's_sign": {"agree": 2, "disagree": 0}, "on_each_pair's_order": {"agree": 1, "disagree": 0}}, "all methods": {"on_each_member's_sign": {"agree": 2, "disagree": 0}, "on_each_pair's_order": {"agree": 1, "disagree": 0}}, "HSE06-D3(BJ) against r²SCAN+rVV10": {"on_each_member's_sign": {"agree": 2, "disagree": 0}, "on_each_pair's_order": {"agree": 1, "disagree": 0}, "mean_difference": 0.055, "mean_absolute_difference_as_percent_of_the_mean_size": 11.6, "mean_absolute_difference_in_changes_between_members_as_percent_of_their_mean_size": 11.1}, "rev-vdW-DF2 against r²SCAN+rVV10": {"on_each_member's_sign": {"agree": 2, "disagree": 0}, "on_each_pair's_order": {"agree": 1, "disagree": 0}, "mean_difference": -0.1, "mean_absolute_difference_as_percent_of_the_mean_size": 21.1, "mean_absolute_difference_in_changes_between_members_as_percent_of_their_mean_size": 7.4}, "RPBE against r²SCAN+rVV10": {"on_each_member's_sign": {"agree": 2, "disagree": 0}, "on_each_pair's_order": {"agree": 1, "disagree": 0}, "mean_difference": 0.335, "mean_absolute_difference_as_percent_of_the_mean_size": 70.5, "mean_absolute_difference_in_changes_between_members_as_percent_of_their_mean_size": 48.1}}}, {"quantity": "the largest rise on the whole way from the reactants to the products, any desorption included, in eV", "methods_and_checks": [{"for": ["Br", "Cl"], "about": "Plane-wave PAW DFT on slabs in the DFT code, with no zero-point terms. A learned potential proposed the structures, r²SCAN+rVV10 converged them, and any other method is a single point on those. For five abstractions of H from silanes and germane by H or Br atoms in the gas, whose measured activation energies are 0.03 to 0.22 eV, r²SCAN+rVV10 and HSE06-D3(BJ) gave no barrier, and CCSD(T) on r²SCAN+rVV10's paths was 67% too low, so all missed our mark. The highest step of one atom's removal didn't predict the measured activation energies of eight whole etches of Si and SiO₂, and missed our mark. Three of those, all by halogens or their atoms, had a stage for which no path to a stable product was found, and the other five were off by 0.8 eV on average (about 80%). RPBE has no dispersion term, so can put a state that dispersion binds, as it does a large adsorbed molecule, far too high. The methods' agreement is therefore also counted without it. A value “on a cluster” is a hybrid's on the slab, corrected to the named method on a cluster that is cut from it, and so isn't independent of that hybrid's."}, {"for": ["F", "H"], "about": "Plane-wave PAW DFT on slabs in the DFT code, with no zero-point terms. A learned potential proposed the structures, r²SCAN+rVV10 converged them, and any other method is a single point on those. For five abstractions of H from silanes and germane by H or Br atoms in the gas, whose measured activation energies are 0.03 to 0.22 eV, r²SCAN+rVV10 and HSE06-D3(BJ) gave no barrier, and CCSD(T) on r²SCAN+rVV10's paths was 67% too low, so all missed our mark. The highest step of one atom's removal didn't predict the measured activation energies of eight whole etches of Si and SiO₂, and missed our mark. Three of those, all by halogens or their atoms, had a stage for which no path to a stable product was found, and the other five were off by 0.8 eV on average (about 80%). RPBE has no dispersion term, so can put a state that dispersion binds, as it does a large adsorbed molecule, far too high. The methods' agreement is therefore also counted without it."}], "members": [{"member": "Br", "note": "Its own record lists a doubt. One of its states has partly filled levels, and so no true spin state. One of its site's halogens bridges two atoms. Its layer is crowded, and the value includes that strain or its relief. Its path was found by leading the etchant in along one line, and a free one may react elsewhere first.", "r²SCAN+rVV10": 0.61, "HSE06-D3(BJ)": 0.68, "rev-vdW-DF2": 0.5, "RPBE": 1.01}, {"member": "Cl", "note": "Its own record lists a doubt. One of its states has partly filled levels, and so no true spin state. One of its site's halogens bridges two atoms. Its layer is crowded, and the value includes that strain or its relief. Its path was found by leading the etchant in along one line, and a free one may react elsewhere first.", "r²SCAN+rVV10": 0.34, "HSE06-D3(BJ)": 0.38, "rev-vdW-DF2": 0.25, "RPBE": 0.61}, {"member": "F", "note": "No path was found. One of its site's halogens bridges two atoms. Its layer is crowded, and the value includes that strain or its relief."}, {"member": "H", "note": "No path was found. One of its site's halogens bridges two atoms. Its layer is crowded, and the value includes that strain or its relief. In its product one of the surface's halogens bridges two atoms."}], "agreement": {"margin": 0.03, "all methods but RPBE": {"on_each_member's_sign": {"agree": 2, "disagree": 0}, "on_each_pair's_order": {"agree": 1, "disagree": 0}}, "all methods": {"on_each_member's_sign": {"agree": 2, "disagree": 0}, "on_each_pair's_order": {"agree": 1, "disagree": 0}}, "HSE06-D3(BJ) against r²SCAN+rVV10": {"on_each_member's_sign": {"agree": 2, "disagree": 0}, "on_each_pair's_order": {"agree": 1, "disagree": 0}, "mean_difference": 0.055, "mean_absolute_difference_as_percent_of_the_mean_size": 11.6, "mean_absolute_difference_in_changes_between_members_as_percent_of_their_mean_size": 11.1}, "rev-vdW-DF2 against r²SCAN+rVV10": {"on_each_member's_sign": {"agree": 2, "disagree": 0}, "on_each_pair's_order": {"agree": 1, "disagree": 0}, "mean_difference": -0.1, "mean_absolute_difference_as_percent_of_the_mean_size": 21.1, "mean_absolute_difference_in_changes_between_members_as_percent_of_their_mean_size": 7.4}, "RPBE against r²SCAN+rVV10": {"on_each_member's_sign": {"agree": 2, "disagree": 0}, "on_each_pair's_order": {"agree": 1, "disagree": 0}, "mean_difference": 0.335, "mean_absolute_difference_as_percent_of_the_mean_size": 70.5, "mean_absolute_difference_in_changes_between_members_as_percent_of_their_mean_size": 48.1}}}, {"quantity": "the saddle's energy from the gas, in eV", "methods_and_checks": [{"for": ["Br", "Cl"], "about": "Plane-wave PAW DFT on slabs in the DFT code, with no zero-point terms. A learned potential proposed the structures, r²SCAN+rVV10 converged them, and any other method is a single point on those. For five abstractions of H from silanes and germane by H or Br atoms in the gas, whose measured activation energies are 0.03 to 0.22 eV, r²SCAN+rVV10 and HSE06-D3(BJ) gave no barrier, and CCSD(T) on r²SCAN+rVV10's paths was 67% too low, so all missed our mark. The highest step of one atom's removal didn't predict the measured activation energies of eight whole etches of Si and SiO₂, and missed our mark. Three of those, all by halogens or their atoms, had a stage for which no path to a stable product was found, and the other five were off by 0.8 eV on average (about 80%). RPBE has no dispersion term, so can put a state that dispersion binds, as it does a large adsorbed molecule, far too high. The methods' agreement is therefore also counted without it. A value “on a cluster” is a hybrid's on the slab, corrected to the named method on a cluster that is cut from it, and so isn't independent of that hybrid's."}, {"for": ["F", "H"], "about": "Plane-wave PAW DFT on slabs in the DFT code, with no zero-point terms. A learned potential proposed the structures, r²SCAN+rVV10 converged them, and any other method is a single point on those. For five abstractions of H from silanes and germane by H or Br atoms in the gas, whose measured activation energies are 0.03 to 0.22 eV, r²SCAN+rVV10 and HSE06-D3(BJ) gave no barrier, and CCSD(T) on r²SCAN+rVV10's paths was 67% too low, so all missed our mark. The highest step of one atom's removal didn't predict the measured activation energies of eight whole etches of Si and SiO₂, and missed our mark. Three of those, all by halogens or their atoms, had a stage for which no path to a stable product was found, and the other five were off by 0.8 eV on average (about 80%). RPBE has no dispersion term, so can put a state that dispersion binds, as it does a large adsorbed molecule, far too high. The methods' agreement is therefore also counted without it."}], "members": [{"member": "Br", "note": "Its own record lists a doubt. One of its states has partly filled levels, and so no true spin state. One of its site's halogens bridges two atoms. Its layer is crowded, and the value includes that strain or its relief. Its path was found by leading the etchant in along one line, and a free one may react elsewhere first.", "r²SCAN+rVV10": 0.16, "HSE06-D3(BJ)": 0.27, "rev-vdW-DF2": -0.05, "RPBE": 0.84}, {"member": "Cl", "note": "Its own record lists a doubt. One of its states has partly filled levels, and so no true spin state. One of its site's halogens bridges two atoms. Its layer is crowded, and the value includes that strain or its relief. Its path was found by leading the etchant in along one line, and a free one may react elsewhere first.", "r²SCAN+rVV10": -0.21, "HSE06-D3(BJ)": -0.09, "rev-vdW-DF2": -0.45, "RPBE": 0.27}, {"member": "F", "note": "No path was found. One of its site's halogens bridges two atoms. Its layer is crowded, and the value includes that strain or its relief."}, {"member": "H", "note": "No path was found. One of its site's halogens bridges two atoms. Its layer is crowded, and the value includes that strain or its relief. In its product one of the surface's halogens bridges two atoms."}], "agreement": {"margin": 0.03, "all methods but RPBE": {"on_each_member's_sign": {"agree": 1, "disagree": 1}, "on_each_pair's_order": {"agree": 1, "disagree": 0}}, "all methods": {"on_each_member's_sign": {"agree": 0, "disagree": 2}, "on_each_pair's_order": {"agree": 1, "disagree": 0}}, "HSE06-D3(BJ) against r²SCAN+rVV10": {"on_each_member's_sign": {"agree": 2, "disagree": 0}, "on_each_pair's_order": {"agree": 1, "disagree": 0}, "mean_difference": 0.115, "mean_absolute_difference_as_percent_of_the_mean_size": 62.2, "mean_absolute_difference_in_changes_between_members_as_percent_of_their_mean_size": 2.7}, "rev-vdW-DF2 against r²SCAN+rVV10": {"on_each_member's_sign": {"agree": 1, "disagree": 1}, "on_each_pair's_order": {"agree": 1, "disagree": 0}, "mean_difference": -0.225, "mean_absolute_difference_as_percent_of_the_mean_size": 121.6, "mean_absolute_difference_in_changes_between_members_as_percent_of_their_mean_size": 8.1}, "RPBE against r²SCAN+rVV10": {"on_each_member's_sign": {"agree": 1, "disagree": 1}, "on_each_pair's_order": {"agree": 1, "disagree": 0}, "mean_difference": 0.58, "mean_absolute_difference_as_percent_of_the_mean_size": 313.5, "mean_absolute_difference_in_changes_between_members_as_percent_of_their_mean_size": 54.1}}}, {"quantity": "the adsorption energy, in eV", "methods_and_checks": ["Plane-wave PAW DFT on slabs in the DFT code, with no zero-point terms. A learned potential proposed the structures, r²SCAN+rVV10 converged them, and any other method is a single point on those. For five abstractions of H from silanes and germane by H or Br atoms in the gas, whose measured activation energies are 0.03 to 0.22 eV, r²SCAN+rVV10 and HSE06-D3(BJ) gave no barrier, and CCSD(T) on r²SCAN+rVV10's paths was 67% too low, so all missed our mark. The highest step of one atom's removal didn't predict the measured activation energies of eight whole etches of Si and SiO₂, and missed our mark. Three of those, all by halogens or their atoms, had a stage for which no path to a stable product was found, and the other five were off by 0.8 eV on average (about 80%). RPBE has no dispersion term, so can put a state that dispersion binds, as it does a large adsorbed molecule, far too high. The methods' agreement is therefore also counted without it. A value “on a cluster” is a hybrid's on the slab, corrected to the named method on a cluster that is cut from it, and so isn't independent of that hybrid's."], "members": [{"member": "Br", "note": "Its own record lists a doubt. One of its states has partly filled levels, and so no true spin state. One of its site's halogens bridges two atoms. Its layer is crowded, and the value includes that strain or its relief.", "r²SCAN+rVV10": -0.45, "HSE06-D3(BJ)": -0.41, "rev-vdW-DF2": -0.54, "RPBE": -0.17, "ωB97M-V on a cluster": -0.34}, {"member": "Cl", "note": "Its own record lists a doubt. One of its states has partly filled levels, and so no true spin state. One of its site's halogens bridges two atoms. Its layer is crowded, and the value includes that strain or its relief.", "r²SCAN+rVV10": -0.55, "HSE06-D3(BJ)": -0.47, "rev-vdW-DF2": -0.69, "RPBE": -0.34, "ωB97M-V on a cluster": -0.36}], "agreement": {"margin": 0.03, "all methods but RPBE and ωB97M-V on a cluster": {"on_each_member's_sign": {"agree": 2, "disagree": 0}, "on_each_pair's_order": {"agree": 1, "disagree": 0}}, "all methods": {"on_each_member's_sign": {"agree": 2, "disagree": 0}, "on_each_pair's_order": {"agree": 0, "disagree": 0, "too_close_to_tell": 1}}, "HSE06-D3(BJ) against r²SCAN+rVV10": {"on_each_member's_sign": {"agree": 2, "disagree": 0}, "on_each_pair's_order": {"agree": 1, "disagree": 0}, "mean_difference": 0.06, "mean_absolute_difference_as_percent_of_the_mean_size": 12.0, "mean_absolute_difference_in_changes_between_members_as_percent_of_their_mean_size": 40.0}, "rev-vdW-DF2 against r²SCAN+rVV10": {"on_each_member's_sign": {"agree": 2, "disagree": 0}, "on_each_pair's_order": {"agree": 1, "disagree": 0}, "mean_difference": -0.115, "mean_absolute_difference_as_percent_of_the_mean_size": 23.0, "mean_absolute_difference_in_changes_between_members_as_percent_of_their_mean_size": 50.0}, "RPBE against r²SCAN+rVV10": {"on_each_member's_sign": {"agree": 2, "disagree": 0}, "on_each_pair's_order": {"agree": 1, "disagree": 0}, "mean_difference": 0.245, "mean_absolute_difference_as_percent_of_the_mean_size": 49.0, "mean_absolute_difference_in_changes_between_members_as_percent_of_their_mean_size": 70.0}, "ωB97M-V on a cluster against r²SCAN+rVV10": {"on_each_member's_sign": {"agree": 2, "disagree": 0}, "on_each_pair's_order": {"agree": 0, "disagree": 0, "too_close_to_tell": 1}, "mean_difference": 0.15, "mean_absolute_difference_as_percent_of_the_mean_size": 30.0, "mean_absolute_difference_in_changes_between_members_as_percent_of_their_mean_size": 80.0}}}, {"quantity": "the reaction energy, in eV", "methods_and_checks": [{"for": ["Br", "Cl"], "about": "Plane-wave PAW DFT on slabs in the DFT code, with no zero-point terms. A learned potential proposed the structures, r²SCAN+rVV10 converged them, and any other method is a single point on those. For five abstractions of H from silanes and germane by H or Br atoms in the gas, whose measured activation energies are 0.03 to 0.22 eV, r²SCAN+rVV10 and HSE06-D3(BJ) gave no barrier, and CCSD(T) on r²SCAN+rVV10's paths was 67% too low, so all missed our mark. The highest step of one atom's removal didn't predict the measured activation energies of eight whole etches of Si and SiO₂, and missed our mark. Three of those, all by halogens or their atoms, had a stage for which no path to a stable product was found, and the other five were off by 0.8 eV on average (about 80%). RPBE has no dispersion term, so can put a state that dispersion binds, as it does a large adsorbed molecule, far too high. The methods' agreement is therefore also counted without it. A value “on a cluster” is a hybrid's on the slab, corrected to the named method on a cluster that is cut from it, and so isn't independent of that hybrid's."}, {"for": ["F", "H"], "about": "Plane-wave PAW DFT on slabs in the DFT code, with no zero-point terms. A learned potential proposed the structures, r²SCAN+rVV10 converged them, and any other method is a single point on those. For five abstractions of H from silanes and germane by H or Br atoms in the gas, whose measured activation energies are 0.03 to 0.22 eV, r²SCAN+rVV10 and HSE06-D3(BJ) gave no barrier, and CCSD(T) on r²SCAN+rVV10's paths was 67% too low, so all missed our mark. The highest step of one atom's removal didn't predict the measured activation energies of eight whole etches of Si and SiO₂, and missed our mark. Three of those, all by halogens or their atoms, had a stage for which no path to a stable product was found, and the other five were off by 0.8 eV on average (about 80%). RPBE has no dispersion term, so can put a state that dispersion binds, as it does a large adsorbed molecule, far too high. The methods' agreement is therefore also counted without it."}], "members": [{"member": "Br", "note": "Its own record lists a doubt. One of its states has partly filled levels, and so no true spin state. One of its site's halogens bridges two atoms. Its layer is crowded, and the value includes that strain or its relief.", "r²SCAN+rVV10": -1.36, "HSE06-D3(BJ)": -1.39, "rev-vdW-DF2": -1.24, "RPBE": -0.55, "ωB97M-V on a cluster": -1.36}, {"member": "Cl", "note": "Its own record lists a doubt. One of its states has partly filled levels, and so no true spin state. One of its site's halogens bridges two atoms. Its layer is crowded, and the value includes that strain or its relief.", "r²SCAN+rVV10": -2.16, "HSE06-D3(BJ)": -2.14, "rev-vdW-DF2": -2.04, "RPBE": -1.4, "ωB97M-V on a cluster": -2.25}, {"member": "F", "note": "Its own record lists a doubt. One of its site's halogens bridges two atoms. Its layer is crowded, and the value includes that strain or its relief. It's to the lowest product found. The first search's product gives -3.90 eV in r²SCAN+rVV10. The lowest product also has Si41–Br73 formed, and Si52–Br81 parted, which its energy includes.", "r²SCAN+rVV10": -4.76, "HSE06-D3(BJ)": -4.4, "rev-vdW-DF2": -4.73, "RPBE": -4.25}, {"member": "H", "note": "Its own record lists a doubt. One of its site's halogens bridges two atoms. Its layer is crowded, and the value includes that strain or its relief. It's to the lowest product found. The lowest product also has Si41–Br73 formed, and Si52–Br81 parted, which its energy includes.", "r²SCAN+rVV10": -2.34, "HSE06-D3(BJ)": -2.18, "rev-vdW-DF2": -2.29, "RPBE": -2.11}], "agreement": {"margin": 0.03, "all methods but RPBE and ωB97M-V on a cluster": {"on_each_member's_sign": {"agree": 4, "disagree": 0}, "on_each_pair's_order": {"agree": 6, "disagree": 0}}, "all methods": {"on_each_member's_sign": {"agree": 4, "disagree": 0}, "on_each_pair's_order": {"agree": 6, "disagree": 0}}, "HSE06-D3(BJ) against r²SCAN+rVV10": {"on_each_member's_sign": {"agree": 4, "disagree": 0}, "on_each_pair's_order": {"agree": 6, "disagree": 0}, "mean_difference": 0.127, "mean_absolute_difference_as_percent_of_the_mean_size": 5.4, "mean_absolute_difference_in_changes_between_members_as_percent_of_their_mean_size": 12.6}, "rev-vdW-DF2 against r²SCAN+rVV10": {"on_each_member's_sign": {"agree": 4, "disagree": 0}, "on_each_pair's_order": {"agree": 6, "disagree": 0}, "mean_difference": 0.08, "mean_absolute_difference_as_percent_of_the_mean_size": 3.0, "mean_absolute_difference_in_changes_between_members_as_percent_of_their_mean_size": 3.3}, "RPBE against r²SCAN+rVV10": {"on_each_member's_sign": {"agree": 4, "disagree": 0}, "on_each_pair's_order": {"agree": 6, "disagree": 0}, "mean_difference": 0.578, "mean_absolute_difference_as_percent_of_the_mean_size": 21.8, "mean_absolute_difference_in_changes_between_members_as_percent_of_their_mean_size": 19.2}, "ωB97M-V on a cluster against r²SCAN+rVV10": {"on_each_member's_sign": {"agree": 2, "disagree": 0}, "on_each_pair's_order": {"agree": 1, "disagree": 0}, "mean_difference": -0.045, "mean_absolute_difference_as_percent_of_the_mean_size": 2.6, "mean_absolute_difference_in_changes_between_members_as_percent_of_their_mean_size": 11.2}}}]}